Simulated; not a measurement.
{"formula": "ScTaRh2Sb2", "space_group": "Pmn2_1", "property": "effective masses", "method": {"name": "r²SCAN without spin–orbit coupling or phonons, as the bare bands' conductivity masses, averaged over each edge's carriers at 300 K", "program": "The DFT code and BoltzTraP2 26.3.1", "known_error": "We have no test on the edges of a gap that may lie between d levels, whose masses depend strongly on the functional."}, "notes": ["A carrier's mass is the harmonic mean over directions.", "The distance to the next band is the least at one k-point, among the states within 0.1 eV of the edge.", "Spin–orbit coupling on its heavy atoms can change the masses markedly.", "Values are capped at 50 mₑ. A heavier mass is only rough, and the interpolation's noise can make it far too light.", "Coordinates of k are in the reciprocal axes of the conventional cell.", "The remaining notes are on the crystal's structure and ground state.", "With spin–orbit coupling a gap in r²SCAN is usually too narrow, so it needn't be nearer the real one than the gap without."], "caution": "Some of these results are doubtful; see the notes after them.", "structure": {"cell": {"a": 4.393, "b": 8.793, "c": 6.215}, "sites": [["Sc", "2a", 0, 0.1232, 0], ["Ta", "2a", 0, 0.6239, 0.0131], ["Rh", "2a", 0, 0.3869, 0.2717], ["Rh", "2a", 0, 0.8606, 0.2429], ["Sb", "2a", 0, 0.1222, 0.4973], ["Sb", "2a", 0, 0.6296, 0.5186]], "relaxed_in": "r²SCAN", "starting_structure": "a calculated one from the Open Quantum Materials Database"}, "values": {"electron_mass_mₑ": 0.83, "electron_masses_by_direction_mₑ": {"along c": 0.52, "along a": 1.0, "along b": 1.4}, "electron_density_of_states_mass_mₑ": 1.3, "effective_density_of_conduction_states_at_300_K_per_cm3": 3.7e+19, "conduction_bottom_at": "near k = (0.46, 0, 0)", "distance_to_the_next_conduction_band_eV": 0.0, "hole_mass_mₑ": 0.7, "hole_masses_by_direction_mₑ": {"along a": 0.36, "along c": 0.66, "along b": "over 50"}, "hole_density_of_states_mass_mₑ": 1.6, "effective_density_of_valence_states_at_300_K_per_cm3": 4.9e+19, "valence_top_at": "Γ", "distance_to_the_next_valence_band_eV": 0.18}, "ground_state": {"method": "r²SCAN", "program": "dft", "energy_above_hull_meV_per_atom": 0, "magnetic_order": "none"}, "notes_on_the_results": {"notes": ["Holes, whose edge lies at Γ: 0.36 mₑ along a, 0.66 along c and 290 along b, with a harmonic mean of 0.70. Their density-of-states mass, with all bands and valleys, is 1.56 mₑ. At the edge's own wavevector, the next band lies 0.24 eV lower. Among the states within 0.1 eV of the edge, that vertical distance falls to about 0.18 eV.", "With spin–orbit coupling the valence top is at a point near k = (0, 0.17, 0), so the holes' masses may differ from these.", "The remaining notes are on the crystal's structure and ground state.", "Without spin–orbit coupling, a narrow gap in r²SCAN of a compound of Sb, Te, Hg or Tl can be too wide as well as too narrow."]}, "run_times": {"this_property": ["r²SCAN single point with band energies, 2 runs (12 atoms, 96 k-points): 27 s (bands at 2 k-points) and 55 s (bands at 48 k-points) on 4 vCPUs (Intel Xeon).", "r²SCAN single point with band energies, 5 runs (12 atoms, 96 k-points): from 16 s (bands at 245 k-points) to 36 s (bands at 320 k-points) on 16 vCPUs, summing to 2.0 min.", "BoltzTraP2, band interpolation and Boltzmann transport (12 atoms, 7 bands, 716 irreducible k-points): 20 s on 4 vCPUs (Intel Xeon).", "Together these used 38 vCPU-minutes."]}}